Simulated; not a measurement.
{"formula": "K2PmSmSe4", "space_group": "P2/m", "property": "refractive index and optical absorption", "method": {"name": "r²SCAN+rVV10 by independent particles, moved to HSE06's gap, without excitons, local fields, phonons or spin–orbit coupling", "program": "our DFT code", "known_error": "We have no test with 4f electrons held in the core, and in our tests on 54 other crystals with direct gaps over 1.2 eV, it missed the refractive index measured below the gap by 3% on average."}, "notes": ["The 4f electrons of Pm and Sm are held in the core, so every transition from or to them is missing, and the real crystal can absorb light below these onsets.", "The onsets share the error of HSE06's gap. In our tests on six semiconductors with 4f electrons in the core, HSE06's gap was narrower than the measured one, mostly an edge of absorption, by 0.35 eV on average and by up to 0.6.", "The remaining notes are on the crystal's structure and ground state.", "Pm and Sm are calculated as trivalent, with their 4f electrons held in the core, so those moments and levels are left out. Their PAW files are pslibrary's, regenerated with an added f projector that was set by agreement with VASP.", "Sm's empty 4f level may really lie below the conduction band, and narrow the gap.", "The gap in r²SCAN+rVV10 is usually too narrow, unless a real 4f level lies inside it."], "values": {"refractive_index_at_long_wavelengths": 2.3, "electronic_permittivity": 5.28, "refractive_index_at_589_nm": 2.46, "refractive_index_at_589_nm_by_polarisation": {"perpendicular to the ab plane": 2.33, "along b": 2.52, "along a": 2.52}, "birefringence_at_long_wavelengths": 0.138, "birefringence_at_589_nm": 0.193, "abbe_number": null, "onset_of_direct_absorption_at_1_per_μm_eV": 3.26, "onset_above_band_gap_eV": 0.63, "onset_of_direct_absorption_at_10_per_μm_eV": 3.38, "direct_absorption_at_589_nm_per_μm": 0, "efficiency_of_an_ideal_solar_cell_0.5_μm_thick_by_direct_absorption_percent": 2.0}, "structure": {"cell": {"a": 7.392, "b": 4.267, "c": 7.958, "beta": 108.05}, "sites": [["K", "1a", 0, 0, 0], ["K", "1e", 0.5, 0.5, 0], ["Pm", "1f", 0, 0.5, 0.5], ["Sm", "1g", 0.5, 0, 0.5], ["Se", "2m", 0.2391, 0, 0.7128], ["Se", "2n", 0.2639, 0.5, 0.2879]], "relaxed_in": "r²SCAN+rVV10", "starting_structure": "a calculated one from the Alexandria database"}, "ground_state": {"method": "r²SCAN+rVV10", "program": "our DFT code", "energy_above_hull_meV_per_atom": 0, "magnetic_order_without_4f_moments": "none"}, "notes_on_the_results": {"notes": ["Every transition is moved up by 0.47 eV, which makes the least direct gap 2.63 eV, as in HSE06. That is also its band gap.", "The transition across r²SCAN+rVV10's least direct gap, at Γ, is forbidden or nearly so: its Kane energy 2|p|²/m is under 0.01 eV. The first transition at that point whose mean Kane energy is 1 eV or more lies 0.64 eV higher.", "Direct absorption that is under 1 per μm, but can still matter in a thick piece, begins at the least direct gap of 2.63 eV.", "Some polarisation reaches 1 per μm at 3.25 eV, and at 3.34 eV all of them do, a spread of 0.09 eV. The first polarisation lies along b and the last perpendicular to the ab plane, 90° apart.", "Up to 10 eV, the mean ε₂, smoothed by 0.1 eV, has peaks of 8.9 at 3.9 eV, 8.8 at 6.7 eV and 8.1 at 7.4 eV.", "The mean index rises by 0.1507 from 656 to 486 nm, for an Abbe number of 9.7, which doesn't count, since the crystal absorbs at or near those wavelengths.", "Sunlight (AM1.5G) offers 4.7 mA/cm² above the band gap of 2.63 eV, of which a film 500 nm thick on a mirror, with no reflection at its front, absorbs 1.0. With only the radiative loss of a perfect absorber with that gap, a film's efficiency would be 2.0%."]}, "run_times": {"this_property": ["Our DFT code, HSE06 single point with band energies (8 atoms, 48 k-points, bands at 4 k-points): 3.6 min on 16 vCPUs (Intel Xeon).", "Our DFT code, r²SCAN+rVV10 single point with independent-particle optics (8 atoms, 72 k-points, 36-point k-mesh for the optics, 105 bands, k·p interpolation between the k-points): 77 s on 4 vCPUs (Intel Xeon).", "Our DFT code, r²SCAN+rVV10 single point with independent-particle optics (8 atoms, 72 k-points, 1 k-point for the optics, 26 empty bands): 36 s on 4 vCPUs (Intel Xeon).", "Together these used 65 vCPU-minutes."]}}